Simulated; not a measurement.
{"series": "A molecule parts over two of the surface's atoms (the etchant: HCl; the proton's relay: none; the earlier steps: 2 × HCl on one anion; the atoms to which its halves are drawn: a cation and NH₂)", "what_changes": "the surface and its site", "about": "These values are gathered from the members' own records, and the series may have further members that aren't given here. A pair of members is compared in the methods that have both. The methods disagree on it if two put it in opposite orders, each by more than any stated margin, and it's otherwise too close to tell if one is within that margin. Signs are counted likewise. A percentage is null where the mean size is within the margin. Agreement between methods doesn't show that they're right.", "quantities": [{"quantity": "the reaction energy, in eV", "methods_and_checks": ["Plane-wave PAW DFT on slabs in VASP 6.6.1, with no zero-point terms. A learned potential proposed the structures, r²SCAN+rVV10 converged them, and any other method is a single point on those. This sort of step hasn't been checked against measurements. Where 17 saddles from the same search were set against experiments, mostly for small molecules on silicon and metals, r²SCAN+rVV10's energy from the gas was off by 0.38 eV on average (70% of their mean size), and too low in 16. These checks, and any counts of repeated searches, are from calculations in our DFT code, another code. The quickest 26 of 28 steps that were searched afresh in both codes had the same sort of outcome, though in one a search found only a part of the path. Their r²SCAN+rVV10 barriers and other energies differed by a mean 0.018 eV (under 2%), and by at most 0.05 eV but for two reaction energies (0.13 and 0.28 eV), whose searches probably found different products. The other 2 weren't compared. RPBE has no dispersion term, so can put a state that dispersion binds, as it does a large adsorbed molecule, far too high. The methods' agreement is therefore also counted without it."], "members": [{"member": "bare AlN(10-10); Al and NH₂", "note": "Its own record lists a doubt.", "r²SCAN+rVV10": 0.37, "HSE06-D3(BJ)": 0.3, "rev-vdW-DF2": 0.33, "RPBE": 0.34}, {"member": "bare GaN(10-10); Ga and NH₂", "r²SCAN+rVV10": 0.15, "HSE06-D3(BJ)": 0.11, "rev-vdW-DF2": 0.13, "RPBE": 0.12}, {"member": "bare β-Si₃N₄(0001); Si and NH₂", "note": "Its own record lists a doubt. It's to the lowest product found, which is at another bond or site than the path. The path's own is -0.02 eV in r²SCAN+rVV10. The lowest product also has Si86–N101 formed, which its energy includes. ", "r²SCAN+rVV10": -0.31, "HSE06-D3(BJ)": -0.34, "rev-vdW-DF2": -0.34, "RPBE": -0.6}], "agreement": {"margin": 0.03, "all methods but RPBE": {"on_each_member's_sign": {"agree": 3, "disagree": 0}, "on_each_pair's_order": {"agree": 3, "disagree": 0}}, "all methods": {"on_each_member's_sign": {"agree": 3, "disagree": 0}, "on_each_pair's_order": {"agree": 3, "disagree": 0}}, "HSE06-D3(BJ) against r²SCAN+rVV10": {"on_each_member's_sign": {"agree": 3, "disagree": 0}, "on_each_pair's_order": {"agree": 3, "disagree": 0}, "mean_difference": -0.0467, "mean_absolute_difference_as_percent_of_the_mean_size": 16.9, "mean_absolute_difference_in_changes_between_members_as_percent_of_their_mean_size": 5.9}, "rev-vdW-DF2 against r²SCAN+rVV10": {"on_each_member's_sign": {"agree": 3, "disagree": 0}, "on_each_pair's_order": {"agree": 3, "disagree": 0}, "mean_difference": -0.03, "mean_absolute_difference_as_percent_of_the_mean_size": 10.8, "mean_absolute_difference_in_changes_between_members_as_percent_of_their_mean_size": 2.9}, "RPBE against r²SCAN+rVV10": {"on_each_member's_sign": {"agree": 3, "disagree": 0}, "on_each_pair's_order": {"agree": 3, "disagree": 0}, "mean_difference": -0.117, "mean_absolute_difference_as_percent_of_the_mean_size": 42.2, "mean_absolute_difference_in_changes_between_members_as_percent_of_their_mean_size": 38.2}}}]}